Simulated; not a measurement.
{"formula": "Ni5Ir", "space_group": "Amm2", "property": "magnetic ground state among collinear orders", "method": {"name": "r²SCAN", "program": "dft", "known_error": "On metals of V to Ni other than oxides and halides in our tests, it told rightly whether a magnet has a net moment or is an antiferromagnet in 82 of 96, made strong magnets' net moments 14% too large on average, and gave moments to 13 of 22 that have no magnetic order. Its competing phases and elements may have used any of our builds. Put on one zero, their energies agreed within 0.13 meV per atom in nine of ten, but about one magnetic run in fifty ended in another state."}, "notes": ["The moments are spins alone, and a site's is that within a sphere whose radius is about 0.4 of its atom's shortest bond.", "A label such as Ni1 counts that element's sites, in the structure's order.", "The values with spin–orbit coupling rest on a further run, with no atom moved and the spins started along c. All the others leave it out.", "Moments that are too large can reverse the polarisation's sign, as they do in iron.", "In our tests r²SCAN made most magnetic metals' net moments too large, a few by over half. A weak moment can be several times too large, and even a large one may not be real.", "The magnetic orders were compared without spin–orbit coupling, which is strong on Ir, and can change which is lowest."], "caution": "Some of these results are doubtful; see the notes after them.", "structure": {"cell": {"a": 4.107, "b": 2.55, "c": 12.996}, "sites": [["Ni", "2a", 0, 0, 0], ["Ni", "2a", 0, 0, 0.3245], ["Ni", "2a", 0, 0, 0.6598], ["Ni", "2b", 0.5, 0, 0.2161], ["Ni", "2b", 0.5, 0, 0.5548], ["Ir", "2b", 0.5, 0, 0.885]], "relaxed_in": "r²SCAN", "starting_structure": "a calculated one from the Alexandria database"}, "values": {"magnetic_order": "ferromagnetic", "kind_of_order_is_decided_in_this_method": true, "net_moment_μB_per_formula_unit": 4.52, "magnetisation_T": 0.77, "site_moments_μB": {"Ni1": 0.87, "Ni2": 0.84, "Ni3": 0.92, "Ni4": 0.74, "Ni5": 0.74, "Ir": 0.73}, "spin_polarisation_at_fermi_level_percent": -65, "with_spin_orbit": {"sizes_of_spin_moments_μB": {"Ni": {"from": 0.75, "to": 0.93}, "Ir": 0.71}, "net_spin_moment_μB_per_formula_unit": 4.54}, "without_it_on_the_same_k_points": {"sizes_of_spin_moments_μB": {"Ni": {"from": 0.77, "to": 0.94}, "Ir": 0.77}, "net_spin_moment_μB_per_formula_unit": 4.69}, "list_of_orders": [{"order": "parallel spins", "energy_meV_per_magnetic_atom": 0}, {"order": "no moments", "energy_meV_per_magnetic_atom": 79}]}, "ground_state": {"method": "r²SCAN", "program": "dft", "energy_above_hull_meV_per_atom": 61}, "notes_on_the_results": {"notes": ["By their coarse meshes of k-points, the list's energies can be several meV off.", "The polarisation is averaged over about 0.1 eV, and is negative since it favours the minority spin.", "Another structure of this formula, one from Alexandria in space group C2/m, lies 46 meV per atom below the crystal.", "This is the lowest state found from 13 collinear starts. The list's distances and energies, per Ni or Ir atom, are from rougher runs with fewer k-points, on the structure relaxed from parallel spins. With the two compared states relaxed and with the full k-points, the best other state lies 73 meV per Ni or Ir atom higher."]}}